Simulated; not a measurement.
{"formula": "C8H20BNaO4", "space_group": "P2_12_12", "property": "orbital make-up of the electronic states", "method": {"name": "r²SCAN+rVV10, with Löwdin's projections of the states", "program": "our DFT code", "known_error": "In our tests on 61 crystals, our DFT code and VASP agreed within 0.05 eV on a centre and 1 point on a share nine times in ten, but another choice of orbitals often changes a share by 10 to 60% of itself, and typically moves a centre by 0.1 eV, or by 0.3 for an early metal's d and 0.7 for a metal's p."}, "notes": ["Our DFT code projects the states on free atoms' orbitals, made orthogonal by Löwdin's method, and our own script averages over energy, so counts and shares are approximate.", "A shell's centre is the mean energy of the middle 80% of its filled states, over all its element's atoms, and its marks are the means around their 10% and 90% points. Its count includes its share of the bonds, so a formally empty shell has one too.", "What a shell has below the lowest energy that is counted, as in the 2s bands of N, O and F, is left out, so its count can be short.", "Energies are from the valence-band top, and states are counted down to −12 eV. A shell may have gaps between its marks, so its centre is a mean and needn't be a level. Weight in a distant band can pull a mark far out, and the centre too.", "The shares of the highest filled and the lowest empty state are means over any states that are degenerate with them. Those within 0.3 eV can differ, since a flatter band nearby can outweigh that state.", "The remaining notes are on the crystal's structure and ground state.", "The gap in r²SCAN+rVV10 is typically 20 to 30% too narrow, by our tests."], "caution": "Some of these results are doubtful; see the notes after them.", "structure": {"cell": {"a": 7.314, "b": 14.923, "c": 5.731}, "sites": [["Na", "2a", 0, 0, 0.2377], ["H", "4c", 0.0425, 0.3021, 0.0833], ["H", "4c", 0.0773, 0.1865, 0.7308], ["H", "4c", 0.1181, 0.3743, 0.8584], ["H", "4c", 0.0826, 0.6292, 0.5438], ["H", "4c", 0.1166, 0.4533, 0.2463], ["H", "4c", 0.1252, 0.7376, 0.43], ["H", "4c", 0.2378, 0.1953, 0.341], ["H", "4c", 0.2301, 0.8724, 0.6429], ["H", "4c", 0.2683, 0.2927, 0.9747], ["H", "4c", 0.2537, 0.1163, 0.8349], ["B", "2a", 0, 0, 0.7371], ["C", "4c", 0.1596, 0.34, 0.0184], ["C", "4c", 0.1795, 0.1367, 0.6765], ["C", "4c", 0.1899, 0.6772, 0.4989], ["C", "4c", 0.227, 0.4069, 0.1969], ["O", "4c", 0.0923, 0.0617, 0.5759], ["O", "4c", 0.1251, 0.9549, 0.8992]], "relaxed_in": "r²SCAN+rVV10", "starting_structure": "a measured one from the Crystallography Open Database"}, "values": {"filled_shells": {"H 1s": {"electrons_per_atom": 0.7, "centre_eV": -4.59, "lower_mark_eV": -9.6, "upper_mark_eV": -1.4}, "B 2p": {"electrons_per_atom": 1.1, "centre_eV": -5.42, "lower_mark_eV": -8.6, "upper_mark_eV": -1.9}, "C 2p": {"electrons_per_atom": 3.0, "centre_eV": -4.45, "lower_mark_eV": -7.4, "upper_mark_eV": -2.3}, "O 2p": {"electrons_per_atom": 4.8, "centre_eV": -2.88, "lower_mark_eV": -7.5, "upper_mark_eV": -0.2}}, "shares_within_0.3_eV_of_the_valence_band_top_percent": {"O 2p": 79, "H 1s": 14, "C 2p": 5, "the rest": 1}, "shares_within_0.3_eV_of_the_conduction_band_bottom_percent": {"H 1s": 27, "C 2p": 10, "O 2p": 2, "B 2p": 1, "the rest": 60}, "shares_of_the_highest_filled_state_percent": {"O 2p": 80, "H 1s": 14, "C 2p": 5, "the rest": 1}, "shares_of_the_lowest_empty_state_percent": {"H 1s": 25, "C 2p": 12, "O 2p": 2, "the rest": 60}}, "ground_state": {"method": "r²SCAN+rVV10", "program": "our DFT code", "energy_above_hull_meV_per_atom": 108, "magnetic_order": "none"}, "notes_on_the_results": {"notes": ["The rest of the states lies in shells that aren't named, such as most elements' outer s, or in no orbital, as between the atoms. At the conduction-band bottom it is so large that the named shells are a poor description. Most metals' empty p shells aren't projected on, so their neighbours' counts and shares take in part of that weight.", "The remaining notes are on the crystal's structure and ground state.", "Its volume ends 7% smaller than in the measured structure from which it began. The calculation leaves out thermal and zero-point expansion."]}, "run_times": {"this_property": ["Our DFT code, r²SCAN+rVV10 single point with density of states (68 atoms, 60 k-points, 320-point k-mesh for the density of states): 2.6 min on 16 vCPUs (AMD EPYC)."]}}